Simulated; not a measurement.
{"formula": "CaMgSi2O6", "space_group": "C2/c", "property": "orbital make-up of the electronic states", "method": {"name": "r²SCAN, with Löwdin's projections of the states", "program": "our DFT code", "known_error": "In our tests on 61 crystals, our DFT code and VASP agreed within 0.05 eV on a centre and 1 point on a share nine times in ten, but another choice of orbitals often changes a share by 10 to 60% of itself, and typically moves a centre by 0.1 eV, or by 0.3 for an early metal's d and 0.7 for a metal's p."}, "notes": ["Our DFT code projects the states on free atoms' orbitals, made orthogonal by Löwdin's method, and our own script averages over energy, so counts and shares are approximate.", "A shell's centre is the mean energy of the middle 80% of its filled states, over all its element's atoms, and its marks are the means around their 10% and 90% points. Its count includes its share of the bonds, so a formally empty shell has one too.", "What a shell has below the lowest energy that is counted, as in the 2s bands of N, O and F, is left out, so its count can be short.", "Energies are from the valence-band top, and states are counted down to −12 eV. A shell may have gaps between its marks, so its centre is a mean and needn't be a level. Weight in a distant band can pull a mark far out, and the centre too.", "The shares of the highest filled and the lowest empty state are means over any states that are degenerate with them. Those within 0.3 eV can differ, since a flatter band nearby can outweigh that state.", "The empty d shell of Ca is projected on for the shares, and not for the counts.", "The d shell of Ca is wide enough to take in part of the neighbours' states, so its weight in the filled states can be too high.", "The remaining notes are on the crystal's structure and ground state.", "A crystal with this formula and space group has been made, but this one began from another, predicted structure, and needn't have the same arrangement of atoms.", "The gap in r²SCAN is typically 20 to 30% too narrow, by our tests."], "caution": "Some of these results are doubtful; see the notes after them.", "values": {"filled_shells": {"Si 3p": {"electrons_per_atom": 0.9, "centre_eV": -3.9, "lower_mark_eV": -6.4, "upper_mark_eV": -1.7}, "O 2p": {"electrons_per_atom": 5.3, "centre_eV": -2.1, "lower_mark_eV": -5.2, "upper_mark_eV": -0.3}}, "shares_within_0.3_eV_of_the_valence_band_top_percent": {"O 2p": 97, "Ca 3d": 1, "Si 3p": 1, "the rest": 2}, "shares_within_0.3_eV_of_the_conduction_band_bottom_percent": {"Ca 3d": 5, "O 2p": 2, "Si 3p": 2, "the rest": 91}, "shares_of_the_highest_filled_state_percent": {"O 2p": 97, "Ca 3d": 1, "Si 3p": 1, "the rest": 2}, "shares_of_the_lowest_empty_state_percent": {"Ca 3d": 4, "Si 3p": 2, "the rest": 94}}, "structure": {"cell": {"a": 10.012, "b": 9.7, "c": 5.506, "beta": 110.85}, "sites": [["Ca", "4e", 0, 0.107, 0.25], ["Mg", "4e", 0, 0.7601, 0.25], ["Si", "8f", 0.1996, 0.417, 0.1986], ["O", "8f", 0.1142, 0.2751, 0.1115], ["O", "8f", 0.1272, 0.096, 0.6861], ["O", "8f", 0.1547, 0.4883, 0.4313]], "relaxed_in": "r²SCAN", "starting_structure": "a calculated one from the Open Quantum Materials Database"}, "ground_state": {"method": "r²SCAN", "program": "our DFT code", "energy_above_hull_meV_per_atom": 80, "magnetic_order": "none"}, "notes_on_the_results": {"notes": ["The rest of the states lies in shells that aren't named, such as most elements' outer s, or in no orbital, as between the atoms. At the conduction-band bottom it is so large that the named shells are a poor description. Most metals' empty p shells aren't projected on, so their neighbours' counts and shares take in part of that weight.", "The remaining notes are on the crystal's structure and ground state.", "The crystal's relaxation moved far from the starting structure.", "The crystal lies 80 meV per atom above another structure of this formula, a measured one (COD 1000007) in space group C2/c too but with its atoms arranged differently."]}, "run_times": {"this_property": ["Our DFT code, r²SCAN single point with density of states, 2 runs (20 atoms, 80 k-points, 891-point k-mesh for the density of states): 29 to 31 s each on 16 vCPUs (AMD EPYC).", "Of these, the runs added for the analysis of the shells (methods run: r²SCAN) used 7.7 vCPU-minutes.", "Of these, the runs added for the analysis of the band edges (methods run: r²SCAN) used 8.3 vCPU-minutes.", "A calculation may also rest on runs that weren't added for it."]}}